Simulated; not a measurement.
{"material": "amorphous Hf₈₂Sc₁₃Mg₅ oxide", "nominal_atomic_percent": {"Hf": 28.42, "Mg": 1.73, "O": 65.34, "Sc": 4.51}, "how_its_cells_were_made": "The learned potential PET-MAD-S 1.6 cooled 6 melts of about 99 atoms (starting temperature 4100 to 4500 K) at 96 to 290 K/ps, with its pressure corrected to DFT's, to 45% of their starting temperature, and then to 300 K in a few ps. VASP, in r²SCAN+rVV10 without spin, then relaxed each glass's atoms and volume at 0 K. Springs kept the hot anions from pairing. So fast a quench leaves more disorder than a real glass has, and the composition may really crystallise or unmix.", "cells": 6, "density": {"method": "The volume that VASP's r²SCAN+rVV10 gave after the learned potential's quench.", "known_error": "It was 4% from the measured density (root mean square) in 45 oxide glasses and dense films.", "g_per_cm3": 8.7}, "thermal_conductivity": {"method": "Calculated by the harmonic theory of Allen and Feldman, in r²SCAN+rVV10 without spin, by our plane-wave PAW DFT code. That relaxed each cell's atoms again at its volume, to 0.003 eV/Å, and found its force constants by perturbation theory, at 500 eV and Γ. They were interpolated to 4×4×4 wavevectors, with the long-ranged forces of the Born charges. A mode's diffusivity sums its couplings to the others by the heat flux, and we gave that sum's delta function a Gaussian's standard deviation of 1.1 to 1.2 meV, which is four spacings of the lower half of the modes. The modes have Bose–Einstein statistics, and the structure is frozen at every temperature. Anharmonicity, the long free paths of sound waves, any electrons' heat and a film's interfaces are left out.", "known_error": "It usually reads low, and it failed its check on films. For about 55 bulk oxide glasses at room temperature, it gave a median 0.8 of the measured value, and 0.65 to 1.1 for eight in ten. About a quarter of those were measured as diffusivities, which we multiplied by our own heat capacities. For 19 oxide and nitride films the median was 0.8 too, but that range was 0.5 to 1.6, and it predicted the changes between one laboratory's films no better than assuming none. In–Zn and In–Ga–Zn oxides read 0.45 to 0.75, and no oxide of Hf or Zr could be checked. Other temperatures are nearly unchecked, and the cold values can be much lower still, as Si₃N₄'s was at 100 K.", "numerical_tests": "In tests on three to fourteen oxide cells each, other k-points, a higher cutoff or HSE06 moved the value at 300 K by under 2%. Twice the atoms moved Al₂O₃'s by 2%, and SiO₂'s by −1 ± 8%. VASP's force constants, with our own sum, agreed within 3% in two cells.", "cautions": ["Some of these results are doubtful; see the notes after them."], "at_300_k_w_per_m_k": 0.86, "its_standard_error_over_the_cells": 0.02, "by_cell_at_300_k_w_per_m_k": {"1": 0.761, "2": 0.936, "3": 0.848, "4": 0.858, "5": 0.856, "6": 0.902}, "thermal_diffusivity_at_300_k_mm2_per_s": 0.333, "by_temperature_w_per_m_k": {"100 K": 0.412, "150 K": 0.577, "200 K": 0.703, "250 K": 0.794, "300 K": 0.86, "400 K": 0.942, "500 K": 0.987, "600 K": 1.01}, "notes_on_the_results": {"cautions": ["In cells 2 and 5, some interpolated modes away from Γ are imaginary, and are left out.", "In cell 2, halving or doubling the Gaussian changes the value at 100 K by 20%."]}}, "minimum_thermal_conductivity": {"method": "Cahill and Pohl's formula, for comparison, with the speeds of sound from Voigt's averages of VASP's r²SCAN+rVV10 elastic constants. For those a learned potential proposed how the ions follow a strain.", "known_error": "For about 75 oxides and nitrides, the value at 300 K was a median 1.0 times the measured one, and 0.7 to 1.6 for eight in ten. Such cells' Young's moduli average about a fifth under the measured ones, so the speeds are probably a tenth low.", "longitudinal_and_transverse_speeds_km_per_s": [4.93, 2.6], "at_300_k_w_per_m_k": 0.95, "at_high_temperature_w_per_m_k": 1.1}, "thermodynamics": {"method": "Our harmonic sums over the same r²SCAN+rVV10 modes of our DFT code, at constant volume.", "known_error": "They weren't checked against measurements. They leave out anharmonicity, expansion, the glass transition and the configurational entropy.", "heat_capacity_j_per_g_k": {"100 K": 0.122, "150 K": 0.184, "200 K": 0.233, "250 K": 0.27, "300 K": 0.297, "400 K": 0.331, "500 K": 0.35, "600 K": 0.362}, "vibrational_entropy_at_300_k_j_per_k_and_mole_of_atoms": 19.9, "zero_point_energy_mev_per_atom": 67.8}, "vibrations": {"method": "Our sums over the same harmonic r²SCAN+rVV10 modes and Allen–Feldman diffusivities of our DFT code, with the cells pooled. A participation ratio is 1 where all atoms share a mode's energy equally.", "known_error": "They weren't checked against measurements. In four cells of various glasses, VASP's wavenumbers agreed within about 5 cm⁻¹ (root mean square). So small a cell describes the lowest band poorly, and overstates a localised mode's participation ratio.", "columns": ["per cent of the modes", "their mean diffusivity in mm²/s", "per cent of the conductivity at 300 K", "their mean participation ratio at Γ", "per cent of the infrared intensity at Γ, by the Born charges of every cell"], "by_wavenumber_per_cm": {"0 to 50": [1.6, 0.919, 6.0, 0.17, 0.1], "50 to 100": [7.8, 0.463, 14.1, 0.22, 0.7], "100 to 150": [9.9, 0.386, 14.6, 0.25, 1.5], "150 to 200": [8.7, 0.327, 10.7, 0.32, 3.2], "200 to 250": [7.7, 0.264, 7.3, 0.35, 6.6], "250 to 300": [7.1, 0.272, 6.7, 0.36, 12.3], "300 to 350": [7.2, 0.298, 7.0, 0.36, 14.9], "350 to 400": [7.3, 0.313, 7.0, 0.35, 14.6], "400 to 450": [7.4, 0.319, 6.7, 0.35, 13.4], "450 to 500": [7.4, 0.299, 5.8, 0.34, 11.1], "500 to 550": [6.8, 0.282, 4.6, 0.32, 7.5], "550 to 600": [5.7, 0.273, 3.4, 0.3, 5.0], "600 to 650": [4.5, 0.272, 2.4, 0.28, 3.2], "650 to 700": [3.4, 0.285, 1.7, 0.27, 1.8], "700 to 750": [3.3, 0.252, 1.3, 0.22, 1.5], "750 to 800": [2.9, 0.166, 0.7, 0.15, 1.4], "800 to 850": [1.1, 0.066, 0.1, 0.06, 0.7], "850 to 900": [0.2, 0.048, 0.0, 0.02, 0.3]}}, "dielectric_response": {"method": "Perturbation theory in r²SCAN+rVV10 by our DFT code, on a shifted 2×2×2 mesh, with the ions' part from the harmonic modes at Γ. One soft mode can dominate that part in a cell, so these are medians over every cell.", "known_error": "These weren't themselves checked against measurements. In 356 oxide cells both constants were a median 2% above those of a method in VASP, whose static constant erred by about 25% against measured oxides. That one was 1.6 to 1.8 times too high for five of nine films with much La or Zr, and only 0.4 to 0.6 of the four highest measured constants, those of Nb₂O₅, SrTa₂O₆, LaLuO₃ and a bismuth borate.", "electronic_dielectric_constant": 4.36, "static_dielectric_constant": 20.7, "mean_born_charges_e": {"Hf": 4.97, "Mg": 2.23, "O": -2.49, "Sc": 3.83}}, "notes_on_the_results": {"remarks": ["3 of the 6 melts showed Bragg peaks at first, and ended amorphous only when cooled again, faster."]}, "run_times": ["r²SCAN+rVV10 relaxation, perturbation theory with a field and Allen–Feldman sums in our DFT code, 6 runs (98 to 101 atoms): 467 to 965 s each on 16 vCPUs (AMD EPYC)."]}